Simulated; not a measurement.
{"formula": "TmFe2Si2", "space_group": "I4/mmm", "property": "orbital make-up of the electronic states", "method": {"name": "r²SCAN, with Löwdin's projections of the states", "program": "our DFT code", "known_error": "In our tests on 61 crystals, our DFT code and VASP agreed within 0.05 eV on a centre and 1 point on a share nine times in ten, but another choice of orbitals often changes a share by 10 to 60% of itself, and typically moves a centre by 0.1 eV, or by 0.3 for an early metal's d and 0.7 for a metal's p."}, "notes": ["Our DFT code projects the states on free atoms' orbitals, made orthogonal by Löwdin's method, and our own script averages over energy, so counts and shares are approximate.", "A shell's centre is the mean energy of the middle 80% of its filled states, over all its element's atoms, and its marks are the means around their 10% and 90% points. Its count includes its share of the bonds, so a formally empty shell has one too.", "Energies are from the Fermi level, and states are counted down to −12 eV, or −17 for Tm 5d and Si 3p. A shell may have gaps between its marks, so its centre is a mean and needn't be a level. Weight in a distant band can pull a mark far out, and the centre too.", "Densities of states are of both spins, and are converged to about 5%, except beside narrow peaks and in dips. Those at the Fermi level are averaged over about 0.1 eV, so beside a steep edge they take in its tail.", "The rest of the states lies in shells that aren't named, such as most elements' outer s, or in no orbital, as between the atoms. Most metals' empty p shells aren't projected on, so their neighbours' counts and shares take in part of that weight.", "The d shell of Tm is wide enough to take in part of the neighbours' states, so its weight in the filled states and at the Fermi level can be too high.", "The remaining notes are on the crystal's structure and ground state.", "Tm is calculated as trivalent, with its 4f electrons held in the core, so their moment and levels are left out. Its PAW file is pslibrary's, regenerated with an added f projector that was set by agreement with VASP.", "r²SCAN can give a metal moments that are too large, or that the real one lacks, and can choose the wrong order."], "structure": {"cell": {"a": 3.817, "c": 10.414}, "sites": [["Tm", "2a", 0, 0, 0], ["Fe", "4d", 0, 0.5, 0.25], ["Si", "4e", 0, 0, 0.3871]], "relaxed_in": "r²SCAN", "starting_structure": "a calculated one from the Materials Project"}, "values": {"filled_shells": {"Tm 5d": {"electrons_per_atom": 2.4, "centre_eV": -3.06, "lower_mark_eV": -8.5, "upper_mark_eV": -0.6}, "Fe 3d": {"electrons_per_atom": 6.8, "centre_eV": -2.82, "lower_mark_eV": -4.6, "upper_mark_eV": -0.8}, "Si 3p": {"electrons_per_atom": 3.2, "centre_eV": -3.63, "lower_mark_eV": -6.6, "upper_mark_eV": -1.2}}, "states_at_the_fermi_level_per_eV_per_atom": 0.29, "mean_states_per_eV_per_atom_in_ranges_from_the_fermi_level": {"−1.5 to 0 eV": 0.64, "−0.3 to 0 eV": 0.31, "0 to 0.3 eV": 0.36, "0 to 1.5 eV": 0.65}, "shares_at_the_fermi_level_percent": {"Fe 3d": 48, "Tm 5d": 23, "Si 3p": 19, "the rest": 9}, "states_at_the_fermi_level_per_eV_per_atom_of_its_element": {"Tm 5d": 0.33, "Fe 3d": 0.34, "Si 3p": 0.14}}, "ground_state": {"method": "r²SCAN", "program": "our DFT code", "energy_above_hull_meV_per_atom": 0, "magnetic_order_without_4f_moments": "ferromagnetic"}, "notes_on_the_results": {"notes": ["Within 1.5 eV of the Fermi level the density of states, per eV and atom and averaged over about 0.1 eV, is highest (1.31) at +0.95 eV. It stays above half of that from +0.68 to +1.18 eV. Within 1.5 eV of the Fermi level it is lowest (0.27) at −0.05 eV."]}, "run_times": {"this_property": ["Our DFT code, r²SCAN single point with density of states (5 atoms, 10×10×10 k-mesh, 18×18×18 k-mesh for the density of states, spin-polarised): 21 s on 16 vCPUs (AMD EPYC)."]}}